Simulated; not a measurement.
{"formula": "Pt5Al2Ge", "space_group": "Pbam", "property": "orbital make-up of the electronic states", "method": {"name": "r²SCAN, with Löwdin's projections of the states", "program": "our DFT code", "known_error": "In our tests on 61 crystals, our DFT code and VASP agreed within 0.05 eV on a centre and 1 point on a share nine times in ten, but another choice of orbitals often changes a share by 10 to 60% of itself, and typically moves a centre by 0.1 eV, or by 0.3 for an early metal's d and 0.7 for a metal's p."}, "notes": ["Our DFT code projects the states on free atoms' orbitals, made orthogonal by Löwdin's method, and our own script averages over energy, so counts and shares are approximate.", "A shell's centre is the mean energy of the middle 80% of its filled states, over all its element's atoms, and its marks are the means around their 10% and 90% points. Its count includes its share of the bonds, so a formally empty shell has one too.", "Energies are from the Fermi level, and states are counted down to −12 eV, or −17 for Al 3p, Ge 4s and Ge 4p. A shell may have gaps between its marks, so its centre is a mean and needn't be a level. Weight in a distant band can pull a mark far out, and the centre too.", "Densities of states are of both spins, and are converged to about 5%, except beside narrow peaks and in dips. Those at the Fermi level are averaged over about 0.1 eV, so beside a steep edge they take in its tail.", "The rest of the states lies in shells that aren't named, such as most elements' outer s, or in no orbital, as between the atoms. Most metals' empty p shells aren't projected on, so their neighbours' counts and shares take in part of that weight.", "These states are calculated without spin–orbit coupling, which would split Pt 5d."], "values": {"filled_shells": {"Pt 5d": {"electrons_per_atom": 9.0, "centre_eV": -4.17, "lower_mark_eV": -6.7, "upper_mark_eV": -1.9}, "Al 3p": {"electrons_per_atom": 2.1, "centre_eV": -5.28, "lower_mark_eV": -9.2, "upper_mark_eV": -1.2}, "Ge 4s": {"electrons_per_atom": 1.3, "centre_eV": -10.53, "lower_mark_eV": -12.3, "upper_mark_eV": -3.7}, "Ge 4p": {"electrons_per_atom": 2.8, "centre_eV": -5.63, "lower_mark_eV": -8.6, "upper_mark_eV": -1.9}}, "states_at_the_fermi_level_per_eV_per_atom": 0.4, "mean_states_per_eV_per_atom_in_ranges_from_the_fermi_level": {"−1.5 to 0 eV": 0.29, "−0.3 to 0 eV": 0.39, "0 to 0.3 eV": 0.4, "0 to 1.5 eV": 0.36}, "shares_at_the_fermi_level_percent": {"Pt 5d": 57, "Al 3p": 19, "Ge 4p": 6, "Ge 4s": 3, "the rest": 14}, "states_at_the_fermi_level_per_eV_per_atom_of_its_element": {"Pt 5d": 0.37, "Al 3p": 0.31, "Ge 4s": 0.093, "Ge 4p": 0.19}}, "structure": {"cell": {"a": 5.587, "b": 10.779, "c": 3.945}, "sites": [["Pt", "2a", 0, 0, 0], ["Pt", "4g", 0.0715, 0.2723, 0], ["Pt", "4h", 0.2099, 0.6032, 0.5], ["Al", "4h", 0.1608, 0.8524, 0.5], ["Ge", "2c", 0, 0.5, 0]], "relaxed_in": "r²SCAN", "starting_structure": "a calculated one from the Alexandria database"}, "ground_state": {"method": "r²SCAN", "program": "our DFT code", "energy_above_hull_meV_per_atom": 95, "magnetic_order": "none"}, "notes_on_the_results": {"notes": ["Within 1.5 eV of the Fermi level the density of states, per eV and atom and averaged over about 0.1 eV, is highest (0.56) at the lower end of that range. Within 1.5 eV of the Fermi level it is lowest (0.16) at −0.70 eV."]}, "run_times": {"this_property": ["Our DFT code, r²SCAN single point with density of states (16 atoms, 252 k-points, 1,224-point k-mesh for the density of states): 91 s on 16 vCPUs (Intel Xeon)."]}}